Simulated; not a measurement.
{"formula": "Na3Co(CO3)2Cl", "space_group": "Fd-3", "property": "shifts of the vibrations at Γ with pressure", "method": {"name": "harmonic modes at Γ, from force constants by displacements in r²SCAN+U, in cells with 2% less and more volume, with the shape and atoms relaxed, in the same magnetic order", "program": "The DFT code, with our own scripts for the modes and their slopes", "known_error": "We haven't tested a magnet's slopes against measurement, but in 14 insulators without moments, half of 62 measured slopes, all under 10 cm⁻¹ per GPa, were met within 0.4."}, "notes": ["A Grüneisen parameter is −d ln ν/d ln V, and a slope is that times the frequency over the bulk modulus, both at zero pressure and 0 K.", "In our tests, two codes' Grüneisen parameters differed by up to 0.15 for lines above 170 cm⁻¹, and mostly by up to 0.4 for those from 90 to 150, and none under 90 was compared. For a line near 90 cm⁻¹ that pressure softens fast, they were −5.9 and −4.4.", "Polar modes are taken at their transverse frequencies.", "The remaining notes are on the crystal's structure and ground state.", "In our tests on oxides, the gap in r²SCAN with a U missed measured ones by 0.5 eV on average, and was about as often too wide as too narrow.", "r²SCAN+U can choose the wrong magnetic order, or give one to a crystal that really has none."], "caution": "The crystal's structure or ground state is in some doubt; see the notes after the results.", "structure": {"origin_choice": 2, "cell": {"a": 13.982}, "sites": [["Na", "48f", 0.4011, 0.125, 0.125], ["Co", "16c", 0, 0, 0], ["C", "32e", 0.2177, 0.2177, 0.2177], ["O", "96g", 0.0172, 0.1025, 0.2753], ["Cl", "16d", 0.5, 0.5, 0.5]], "relaxed_in": "r²SCAN+U (U = 2.3 eV on Co)", "starting_structure": "a measured one from the Crystallography Open Database"}, "values": {"highest_mode_slope_cm-1_per_GPa": 7.1, "highest_mode_gruneisen_parameter": 0.25, "least_gruneisen_parameter_of_modes_from_50_cm-1": -1.3, "modes": [{"frequency_cm-1": 60, "symmetry": "Tu", "allowed_in": "infrared", "gruneisen_parameter": -1.3, "slope_cm-1_per_GPa": -1.4, "kinetic_energy_and_motion": "Cl 64%"}, {"frequency_cm-1": 93, "symmetry": "Tu", "allowed_in": "infrared", "gruneisen_parameter": 0.5, "slope_cm-1_per_GPa": 0.8, "kinetic_energy_and_motion": "O 29%, Cl 26%, Co 25%"}, {"frequency_cm-1": 107, "symmetry": "Au", "allowed_in": "neither Raman nor infrared", "gruneisen_parameter": 2.3, "slope_cm-1_per_GPa": 4.4, "kinetic_energy_and_motion": "Cl 97%"}, {"frequency_cm-1": 111, "symmetry": "Eu", "allowed_in": "neither Raman nor infrared", "gruneisen_parameter": 1.4, "slope_cm-1_per_GPa": 2.7, "kinetic_energy_and_motion": "Cl 41%, Na 22%, O 20%"}, {"frequency_cm-1": 117, "symmetry": "Tg", "allowed_in": "Raman", "gruneisen_parameter": 1.8, "slope_cm-1_per_GPa": 3.9, "kinetic_energy_and_motion": "O 47%, Na 46%"}, {"frequency_cm-1": 121, "symmetry": "Tu", "allowed_in": "infrared", "gruneisen_parameter": 1.3, "slope_cm-1_per_GPa": 2.8, "kinetic_energy_and_motion": "O 34%, Co 32%, Cl 19%"}, {"frequency_cm-1": 122, "symmetry": "Tu", "allowed_in": "infrared", "gruneisen_parameter": 2.2, "slope_cm-1_per_GPa": 5.0, "kinetic_energy_and_motion": "Na 40%, O 32%, Cl 20%"}, {"frequency_cm-1": 128, "symmetry": "Eg", "allowed_in": "Raman", "gruneisen_parameter": 1.6, "slope_cm-1_per_GPa": 3.7, "kinetic_energy_and_motion": "Na 46%, O 44%"}, {"frequency_cm-1": 136, "symmetry": "Au", "allowed_in": "neither Raman nor infrared", "gruneisen_parameter": 1.3, "slope_cm-1_per_GPa": 3.2, "kinetic_energy_and_motion": "Na 42%, Co 35%, O 21%"}, {"frequency_cm-1": 142, "symmetry": "Tu", "allowed_in": "infrared", "gruneisen_parameter": 1.6, "slope_cm-1_per_GPa": 4.2, "kinetic_energy_and_motion": "Cl 51%, Co 20%, Na 17%"}, {"frequency_cm-1": 146, "symmetry": "Tg", "allowed_in": "Raman", "gruneisen_parameter": 1.9, "slope_cm-1_per_GPa": 5.1, "kinetic_energy_and_motion": "Na 49%, O 43%"}, {"frequency_cm-1": 150, "symmetry": "Tg", "allowed_in": "Raman", "gruneisen_parameter": 1.1, "slope_cm-1_per_GPa": 2.9, "kinetic_energy_and_motion": "Na 70%, O 28%"}, {"frequency_cm-1": 159, "symmetry": "Tu", "allowed_in": "infrared", "gruneisen_parameter": 1.1, "slope_cm-1_per_GPa": 3.2, "kinetic_energy_and_motion": "Cl 49%, Na 28%"}, {"frequency_cm-1": 166, "symmetry": "Tu", "allowed_in": "infrared", "gruneisen_parameter": 2.1, "slope_cm-1_per_GPa": 6.2, "kinetic_energy_and_motion": "Na 45%, Cl 25%, O 22%"}, {"frequency_cm-1": 169, "symmetry": "Ag", "allowed_in": "Raman", "gruneisen_parameter": 1.4, "slope_cm-1_per_GPa": 4.4, "kinetic_energy_and_motion": "Na 53%, O 46%"}, {"frequency_cm-1": 172, "symmetry": "Eu", "allowed_in": "neither Raman nor infrared", "gruneisen_parameter": 1.9, "slope_cm-1_per_GPa": 5.9, "kinetic_energy_and_motion": "Cl 49%, Co 39%"}, {"frequency_cm-1": 174, "symmetry": "Tg", "allowed_in": "Raman", "gruneisen_parameter": 1.71, "slope_cm-1_per_GPa": 5.4, "kinetic_energy_and_motion": "Na 86%"}, {"frequency_cm-1": 176, "symmetry": "Tu", "allowed_in": "infrared", "gruneisen_parameter": 1.46, "slope_cm-1_per_GPa": 4.7, "kinetic_energy_and_motion": "Na 41%, Co 34%, O 20%"}, {"frequency_cm-1": 188, "symmetry": "Eu", "allowed_in": "neither Raman nor infrared", "gruneisen_parameter": 1.17, "slope_cm-1_per_GPa": 4.0, "kinetic_energy_and_motion": "Na 64%, O 19%"}, {"frequency_cm-1": 191, "symmetry": "Tu", "allowed_in": "infrared", "gruneisen_parameter": 2.84, "slope_cm-1_per_GPa": 9.8, "kinetic_energy_and_motion": "Na 65%, Cl 16%"}, {"frequency_cm-1": 194, "symmetry": "Tg", "allowed_in": "Raman", "gruneisen_parameter": 2.76, "slope_cm-1_per_GPa": 9.7, "kinetic_energy_and_motion": "Na 68%, O 27%"}, {"frequency_cm-1": 199, "symmetry": "Tu", "allowed_in": "infrared", "gruneisen_parameter": 2.63, "slope_cm-1_per_GPa": 9.5, "kinetic_energy_and_motion": "Na 66%, O 25%"}, {"frequency_cm-1": 206, "symmetry": "Eg", "allowed_in": "Raman", "gruneisen_parameter": 1.52, "slope_cm-1_per_GPa": 5.7, "kinetic_energy_and_motion": "O 66%, Na 32%; turns CO₃ groups"}, {"frequency_cm-1": 206, "symmetry": "Tg", "allowed_in": "Raman", "gruneisen_parameter": 1.85, "slope_cm-1_per_GPa": 6.9, "kinetic_energy_and_motion": "O 77%, Na 22%; turns CO₃ groups"}, {"frequency_cm-1": 215, "symmetry": "Tu", "allowed_in": "infrared", "gruneisen_parameter": 1.48, "slope_cm-1_per_GPa": 5.8, "kinetic_energy_and_motion": "Na 44%, O 36%"}, {"frequency_cm-1": 219, "symmetry": "Tg", "allowed_in": "Raman", "gruneisen_parameter": 1.1, "slope_cm-1_per_GPa": 4.4, "kinetic_energy_and_motion": "Na 60%, O 33%"}, {"frequency_cm-1": 222, "symmetry": "Au", "allowed_in": "neither Raman nor infrared", "gruneisen_parameter": 0.78, "slope_cm-1_per_GPa": 3.1, "kinetic_energy_and_motion": "O 61%, Co 20%, C 15%; shifts CO₃ groups"}, {"frequency_cm-1": 224, "symmetry": "Tg", "allowed_in": "Raman", "gruneisen_parameter": 1.59, "slope_cm-1_per_GPa": 6.5, "kinetic_energy_and_motion": "O 52%, Na 42%"}, {"frequency_cm-1": 231, "symmetry": "Ag", "allowed_in": "Raman", "gruneisen_parameter": 1.64, "slope_cm-1_per_GPa": 6.9, "kinetic_energy_and_motion": "O 60%, Na 28%; shifts CO₃ groups"}, {"frequency_cm-1": 241, "symmetry": "Tu", "allowed_in": "infrared", "gruneisen_parameter": 2.03, "slope_cm-1_per_GPa": 8.9, "kinetic_energy_and_motion": "O 45%, Na 43%"}, {"frequency_cm-1": 244, "symmetry": "Eg", "allowed_in": "Raman", "gruneisen_parameter": 1.12, "slope_cm-1_per_GPa": 5.0, "kinetic_energy_and_motion": "O 71%, Na 22%"}, {"frequency_cm-1": 245, "symmetry": "Au", "allowed_in": "neither Raman nor infrared", "gruneisen_parameter": 1.2, "slope_cm-1_per_GPa": 5.3, "kinetic_energy_and_motion": "Na 45%, Co 33%, O 18%"}, {"frequency_cm-1": 252, "symmetry": "Eu", "allowed_in": "neither Raman nor infrared", "gruneisen_parameter": 1.18, "slope_cm-1_per_GPa": 5.4, "kinetic_energy_and_motion": "O 68%"}, {"frequency_cm-1": 253, "symmetry": "Tu", "allowed_in": "infrared", "gruneisen_parameter": 1.45, "slope_cm-1_per_GPa": 6.7, "kinetic_energy_and_motion": "O 43%, Na 34%, Co 18%"}, {"frequency_cm-1": 258, "symmetry": "Tg", "allowed_in": "Raman", "gruneisen_parameter": 1.56, "slope_cm-1_per_GPa": 7.3, "kinetic_energy_and_motion": "O 77%"}, {"frequency_cm-1": 273, "symmetry": "Tg", "allowed_in": "Raman", "gruneisen_parameter": 1.37, "slope_cm-1_per_GPa": 6.8, "kinetic_energy_and_motion": "O 59%, Na 36%"}, {"frequency_cm-1": 283, "symmetry": "Tu", "allowed_in": "infrared", "gruneisen_parameter": 1.15, "slope_cm-1_per_GPa": 5.9, "kinetic_energy_and_motion": "O 70%, Co 19%; stretches Co–O"}, {"frequency_cm-1": 295, "symmetry": "Au", "allowed_in": "neither Raman nor infrared", "gruneisen_parameter": 1.54, "slope_cm-1_per_GPa": 8.2, "kinetic_energy_and_motion": "O 77%; turns CO₃ groups"}, {"frequency_cm-1": 299, "symmetry": "Tu", "allowed_in": "infrared", "gruneisen_parameter": 1.28, "slope_cm-1_per_GPa": 6.9, "kinetic_energy_and_motion": "O 62%, Co 26%; stretches Co–O"}, {"frequency_cm-1": 301, "symmetry": "Eu", "allowed_in": "neither Raman nor infrared", "gruneisen_parameter": 1.4, "slope_cm-1_per_GPa": 7.6, "kinetic_energy_and_motion": "O 65%, Co 20%; stretches Co–O"}, {"frequency_cm-1": 317, "symmetry": "Ag", "allowed_in": "Raman", "gruneisen_parameter": 1.19, "slope_cm-1_per_GPa": 6.8, "kinetic_energy_and_motion": "O 71%, Na 19%"}, {"frequency_cm-1": 318, "symmetry": "Tg", "allowed_in": "Raman", "gruneisen_parameter": 0.84, "slope_cm-1_per_GPa": 4.9, "kinetic_energy_and_motion": "O 85%"}, {"frequency_cm-1": 320, "symmetry": "Tu", "allowed_in": "infrared", "gruneisen_parameter": 1.2, "slope_cm-1_per_GPa": 7.0, "kinetic_energy_and_motion": "O 48%, Co 43%; stretches Co–O"}, {"frequency_cm-1": 698, "symmetry": "Tg", "allowed_in": "Raman", "gruneisen_parameter": 0.27, "slope_cm-1_per_GPa": 3.4, "kinetic_energy_and_motion": "O 93%; bends CO₃ groups"}, {"frequency_cm-1": 707, "symmetry": "Eg", "allowed_in": "Raman", "gruneisen_parameter": 0.32, "slope_cm-1_per_GPa": 4.1, "kinetic_energy_and_motion": "O 93%; bends CO₃ groups"}, {"frequency_cm-1": 707, "symmetry": "Eu", "allowed_in": "neither Raman nor infrared", "gruneisen_parameter": 0.28, "slope_cm-1_per_GPa": 3.6, "kinetic_energy_and_motion": "O 92%; bends CO₃ groups"}, {"frequency_cm-1": 708, "symmetry": "Tu", "allowed_in": "infrared", "gruneisen_parameter": 0.28, "slope_cm-1_per_GPa": 3.6, "kinetic_energy_and_motion": "O 92%; bends CO₃ groups"}, {"frequency_cm-1": 711, "symmetry": "Tu", "allowed_in": "infrared", "gruneisen_parameter": 0.33, "slope_cm-1_per_GPa": 4.3, "kinetic_energy_and_motion": "O 92%; bends CO₃ groups"}, {"frequency_cm-1": 712, "symmetry": "Tg", "allowed_in": "Raman", "gruneisen_parameter": 0.29, "slope_cm-1_per_GPa": 3.7, "kinetic_energy_and_motion": "O 91%; bends CO₃ groups"}, {"frequency_cm-1": 858, "symmetry": "Tg", "allowed_in": "Raman", "gruneisen_parameter": 0.03, "slope_cm-1_per_GPa": 0.5, "kinetic_energy_and_motion": "C 78%, O 22%; bends CO₃ groups"}, {"frequency_cm-1": 859, "symmetry": "Tu", "allowed_in": "infrared", "gruneisen_parameter": 0.03, "slope_cm-1_per_GPa": 0.5, "kinetic_energy_and_motion": "C 78%, O 22%; bends CO₃ groups"}, {"frequency_cm-1": 871, "symmetry": "Au", "allowed_in": "neither Raman nor infrared", "gruneisen_parameter": 0.04, "slope_cm-1_per_GPa": 0.6, "kinetic_energy_and_motion": "C 78%, O 22%; bends CO₃ groups"}, {"frequency_cm-1": 872, "symmetry": "Ag", "allowed_in": "Raman", "gruneisen_parameter": 0.03, "slope_cm-1_per_GPa": 0.6, "kinetic_energy_and_motion": "C 77%, O 23%; bends CO₃ groups"}, {"frequency_cm-1": 1096, "symmetry": "Au", "allowed_in": "neither Raman nor infrared", "gruneisen_parameter": 0.24, "slope_cm-1_per_GPa": 4.7, "kinetic_energy_and_motion": "O 100%; stretches C–O symmetrically"}, {"frequency_cm-1": 1096, "symmetry": "Tg", "allowed_in": "Raman", "gruneisen_parameter": 0.24, "slope_cm-1_per_GPa": 4.9, "kinetic_energy_and_motion": "O 100%; stretches C–O symmetrically"}, {"frequency_cm-1": 1100, "symmetry": "Tu", "allowed_in": "infrared", "gruneisen_parameter": 0.25, "slope_cm-1_per_GPa": 5.0, "kinetic_energy_and_motion": "O 100%; stretches C–O symmetrically"}, {"frequency_cm-1": 1105, "symmetry": "Ag", "allowed_in": "Raman", "gruneisen_parameter": 0.25, "slope_cm-1_per_GPa": 5.0, "kinetic_energy_and_motion": "O 100%; stretches C–O symmetrically"}, {"frequency_cm-1": 1397, "symmetry": "Tg", "allowed_in": "Raman", "gruneisen_parameter": 0.33, "slope_cm-1_per_GPa": 8.3, "kinetic_energy_and_motion": "C 74%, O 26%; stretches C–O antisymmetrically"}, {"frequency_cm-1": 1406, "symmetry": "Eg", "allowed_in": "Raman", "gruneisen_parameter": 0.32, "slope_cm-1_per_GPa": 8.3, "kinetic_energy_and_motion": "C 74%, O 26%; stretches C–O antisymmetrically"}, {"frequency_cm-1": 1421, "symmetry": "Tu", "allowed_in": "infrared", "gruneisen_parameter": 0.29, "slope_cm-1_per_GPa": 7.6, "kinetic_energy_and_motion": "C 74%, O 26%; stretches C–O antisymmetrically"}, {"frequency_cm-1": 1436, "symmetry": "Tu", "allowed_in": "infrared", "gruneisen_parameter": 0.31, "slope_cm-1_per_GPa": 8.2, "kinetic_energy_and_motion": "C 73%, O 27%; stretches C–O antisymmetrically"}, {"frequency_cm-1": 1460, "symmetry": "Eu", "allowed_in": "neither Raman nor infrared", "gruneisen_parameter": 0.34, "slope_cm-1_per_GPa": 8.9, "kinetic_energy_and_motion": "C 72%, O 27%; stretches C–O antisymmetrically"}, {"frequency_cm-1": 1541, "symmetry": "Tg", "allowed_in": "Raman", "gruneisen_parameter": 0.25, "slope_cm-1_per_GPa": 7.1, "kinetic_energy_and_motion": "C 70%, O 29%; stretches C–O antisymmetrically"}], "bulk_modulus_GPa": 55}, "ground_state": {"method": "r²SCAN+U", "program": "dft", "energy_above_hull_meV_per_atom": 0, "magnetic_order": "ferromagnetic", "kind_of_order_is_decided_in_this_method": false}, "notes_on_the_results": {"notes": ["A separate calculation of its harmonic spectrum, by frozen waves, found no imaginary mode at its own wavevectors.", "The remaining notes are on the crystal's structure and ground state.", "The magnetic order is undecided, since the lowest states are too close to rank with confidence."]}, "run_times": {"this_property": ["r²SCAN+U relaxation in a fixed cell, 3 runs (52 atoms, 4×4×4 k-mesh, spin-polarised): from 44 s (5 steps) to 85 s (2 steps) on 16 vCPUs, summing to 3.0 min.", "r²SCAN+U finite-difference Γ-point phonons with their ground state, 3 runs (52 atoms, 16 k-points, spin-polarised): 12 to 21 min each on 16 vCPUs (Intel Xeon), summing to 46 min.", "Together these used 13 vCPU-hours."]}}